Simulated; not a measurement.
{"formula": "TlAg3Br2Cl6", "space_group": "C2/m", "property": "orbital make-up of the electronic states", "method": {"name": "r²SCAN+rVV10, with Löwdin's projections of the states", "program": "our DFT code", "known_error": "In our tests on 61 crystals, our DFT code and VASP agreed within 0.05 eV on a centre and 1 point on a share nine times in ten, but another choice of orbitals often changes a share by 10 to 60% of itself, and typically moves a centre by 0.1 eV, or by 0.3 for an early metal's d and 0.7 for a metal's p."}, "notes": ["Our DFT code projects the states on free atoms' orbitals, made orthogonal by Löwdin's method, and our own script averages over energy, so counts and shares are approximate.", "A shell's centre is the mean energy of the middle 80% of its filled states, over all its element's atoms, and its marks are the means around their 10% and 90% points. Its count includes its share of the bonds, so a formally empty shell has one too.", "Energies are from the Fermi level, and states are counted down to −12 eV, or −17 for Tl 6s, Tl 6p, Br 4p and Cl 3p. A shell may have gaps between its marks, so its centre is a mean and needn't be a level. Weight in a distant band can pull a mark far out, and the centre too.", "Densities of states are of both spins, and are converged to about 5%, except beside narrow peaks and in dips. Those at the Fermi level are averaged over about 0.1 eV, so beside a steep edge they take in its tail.", "The rest of the states lies in shells that aren't named, such as most elements' outer s, or in no orbital, as between the atoms. Most metals' empty p shells aren't projected on, so their neighbours' counts and shares take in part of that weight.", "These states are calculated without spin–orbit coupling, which would split Br 4p and Tl 6p.", "The remaining notes are on the crystal's structure and ground state.", "Without a U, r²SCAN+rVV10 can turn an insulating oxide or halide with moments into a metal.", "r²SCAN+rVV10 can give a metal moments that are too large, or that the real one lacks, and can choose the wrong order."], "caution": "The crystal's structure or ground state is in some doubt; see the notes after the results.", "values": {"filled_shells": {"Tl 6s": {"electrons_per_atom": 1.1, "centre_eV": -6.79, "lower_mark_eV": -13.2, "upper_mark_eV": -4.7}, "Tl 6p": {"electrons_per_atom": 1.3, "centre_eV": null, "lower_mark_eV": null, "upper_mark_eV": -2.2}, "Ag 4d": {"electrons_per_atom": 9.7, "centre_eV": -3.07, "lower_mark_eV": -4.5, "upper_mark_eV": -1.2}, "Br 4p": {"electrons_per_atom": 5.4, "centre_eV": -2.27, "lower_mark_eV": -4.5, "upper_mark_eV": -0.6}, "Cl 3p": {"electrons_per_atom": 5.4, "centre_eV": -2.64, "lower_mark_eV": -4.7, "upper_mark_eV": -0.9}}, "states_at_the_fermi_level_per_eV_per_atom": 0.15, "mean_states_per_eV_per_atom_in_ranges_from_the_fermi_level": {"−1.5 to 0 eV": 0.91, "−0.3 to 0 eV": 0.53, "0 to 0.3 eV": 0.29, "0 to 1.5 eV": 0.11}, "shares_at_the_fermi_level_percent": {"Ag 4d": 34, "Br 4p": 33, "Cl 3p": 30, "the rest": 3}, "states_at_the_fermi_level_per_eV_per_atom_of_its_element": {"Tl 6s": 0.004, "Tl 6p": 0.005, "Ag 4d": 0.2, "Br 4p": 0.29, "Cl 3p": 0.087}}, "structure": {"cell": {"a": 13.128, "b": 7.701, "c": 5.859, "beta": 88.93}, "sites": [["Tl", "2a", 0, 0, 0], ["Ag", "2d", 0, 0.5, 0.5], ["Ag", "4e", 0.25, 0.25, 0], ["Br", "4i", 0.3266, 0, 0.2598], ["Cl", "4i", 0.1478, 0, 0.7333], ["Cl", "8j", 0.0905, 0.2554, 0.2436]], "relaxed_in": "r²SCAN+rVV10", "starting_structure": "a calculated one from the Alexandria database"}, "ground_state": {"method": "r²SCAN+rVV10", "program": "our DFT code", "energy_above_hull_meV_per_atom": 19, "magnetic_order": "antiferromagnetic"}, "notes_on_the_results": {"notes": ["Part of Tl 6p lies far down, among the s bands, which pull its lower mark down to −15.1 eV, and can pull its centre too, which comes out at −8.04 eV, so neither is given as a value.", "Within 1.5 eV of the Fermi level the density of states, per eV and atom and averaged over about 0.1 eV, is highest (1.38) at −1.30 eV. Unaveraged, it is under 0.002, as in a gap or a very light band, from about +0.57 to +1.52 eV.", "The remaining notes are on the crystal's structure and ground state.", "The crystal's relaxation moved far from the starting structure."]}, "run_times": {"this_property": ["Our DFT code, r²SCAN+rVV10 single point with density of states (24 atoms, 90 k-points, 495-point k-mesh for the density of states, spin-polarised): 3.0 min on 16 vCPUs (Intel Xeon)."]}}